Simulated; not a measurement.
{"formula": "TaNbCrFe", "space_group": "F-43m", "property": "Bader charges", "method": {"name": "r²SCAN, with Bader's analysis of the density", "program": "our DFT code", "known_error": "In our tests on over 100 crystals, our DFT code's and VASP's mean charges of an element differed by 0.01 e in the median, and by about 0.3 e at most, in perchlorates, where our DFT code's match a calculation with all the electrons."}, "notes": ["A Bader charge is not an oxidation state: in a salt it's usually smaller, and in an alloy it also counts how the atoms share the space.", "Our own script averages the atoms' charges, and gives any maximum of the density on a bond between two like atoms of a non-metal or metalloid to those atoms.", "Electrons between the atoms, as in an electride, count as an atom's unless the density has a maximum there.", "The values leave out spin–orbit coupling.", "The remaining notes are on the crystal's structure and ground state.", "r²SCAN puts the magnetic metals Cr, Fe and Co too low in energy beside many of their compounds, so one that has been made can seem unstable, most of all where that element is among its competing phases.", "r²SCAN can give a metal moments that are too large, or that the real one lacks, and can choose the wrong order."], "values": {"mean_charges_e": {"Ta": 0.54, "Nb": 0.69, "Cr": -0.34, "Fe": -0.89}, "mean_basin_volumes_Å3": {"Ta": 15.5, "Nb": 14.4, "Cr": 13.3, "Fe": 14.4}}, "structure": {"cell": {"a": 6.127}, "sites": [["Ta", "4a", 0, 0, 0], ["Nb", "4b", 0.5, 0.5, 0.5], ["Cr", "4c", 0.25, 0.25, 0.25], ["Fe", "4d", 0.75, 0.75, 0.75]], "relaxed_in": "r²SCAN", "starting_structure": "a calculated one from the Alexandria database"}, "ground_state": {"method": "r²SCAN", "program": "our DFT code", "energy_above_hull_meV_per_atom": 110, "magnetic_order": "antiferromagnetic"}, "run_times": {"this_property": ["Our DFT code, r²SCAN single point with Bader charges (8 atoms, 768 k-points, spin-polarised): 3.5 min on 4 vCPUs (AMD EPYC)."]}}